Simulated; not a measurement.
{"formula": "LiVO2F2", "space_group": "P2_1/m", "property": "effective masses", "method": {"name": "r²SCAN without spin–orbit coupling or phonons, as the bare bands' conductivity masses, averaged over each edge's carriers at 300 K", "program": "The DFT code and BoltzTraP2 26.3.1", "known_error": "In our tests against HSE06 with spin–orbit coupling, r²SCAN's mean masses were 8% off for the electrons of 12 semiconductors and 13% off for the holes of nine, which were mostly too light."}, "notes": ["A carrier's mass is the harmonic mean over directions.", "The distance to the next band is the least at one k-point, among the states within 0.1 eV of the edge.", "Values are capped at 50 mₑ. A heavier mass is only rough, and the interpolation's noise can make it far too light.", "Coordinates of k are in the reciprocal axes of the conventional cell.", "The remaining notes are on the crystal's structure and ground state.", "In our tests on thirteen oxides of pentavalent V, the gap in r²SCAN was from 13% narrower than the measured one to 30% wider, and more often wider."], "caution": "The crystal's structure or ground state is in some doubt; see the notes after the results.", "structure": {"cell": {"a": 6.152, "b": 3.461, "c": 6.604, "beta": 111.29}, "sites": [["Li", "2e", 0.1636, 0.25, 0.1982], ["V", "2e", 0.3473, 0.25, 0.7648], ["O", "2e", 0.1937, 0.25, 0.5143], ["O", "2e", 0.5998, 0.25, 0.1525], ["F", "2e", 0.1077, 0.25, 0.8839], ["F", "2e", 0.6441, 0.25, 0.7457]], "relaxed_in": "r²SCAN", "starting_structure": "a calculated one from the Materials Project"}, "values": {"electron_mass_mₑ": 2.0, "electron_masses_by_direction_mₑ": {"along b": 0.71, "at 2° from a": 12, "at 2° from the normal to the ab plane": "over 50"}, "electron_density_of_states_mass_mₑ": 5.6, "effective_density_of_conduction_states_at_300_K_per_cm3": 3.3e+20, "conduction_bottom_at": "zone-boundary point k = (0.5, 0, 0)", "distance_to_the_next_conduction_band_eV": 0.02, "hole_mass_mₑ": 2.1, "hole_masses_by_direction_mₑ": {"along b": 0.75, "at 14° from the normal to the ab plane": 11, "at 14° from a": 44}, "hole_density_of_states_mass_mₑ": 7.7, "effective_density_of_valence_states_at_300_K_per_cm3": 5.3e+20, "valence_top_at": "near k = (0, 0.33, 0.5)", "distance_to_the_next_valence_band_eV": 0.38}, "ground_state": {"method": "r²SCAN", "program": "dft", "energy_above_hull_meV_per_atom": 21, "magnetic_order": "none"}, "notes_on_the_results": {"notes": ["Electrons, whose edge lies at the zone-boundary point k = (0.5, 0, 0): 0.71 mₑ along b, 11.7 at 2° from a and 210 at 2° from the normal to the ab plane, with a harmonic mean of 1.99. Their density-of-states mass, with all bands and valleys, is 5.60 mₑ. At the edge's own wavevector, the next band lies 0.11 eV higher. Among the states within 0.1 eV of the edge, that vertical distance falls to about 0.02 eV.", "The remaining notes are on the crystal's structure and ground state.", "The crystal lies 21 meV per atom above another structure of this formula, one from our own calculations in space group Pc."]}, "run_times": {"this_property": ["r²SCAN single point with band energies, 2 runs (12 atoms, 80 k-points): 14 s (bands at 1 k-point) and 17 s (bands at 117 k-points) on 4 vCPUs (Intel Xeon).", "r²SCAN single point with band energies, 4 runs (12 atoms, 80 k-points): from 9 s (bands at 262 k-points) to 23 s (bands at 320 k-points) on 16 vCPUs (Intel Xeon), summing to 57 s.", "BoltzTraP2, band interpolation and Boltzmann transport (12 atoms, 4 bands, 634 irreducible k-points): 10 s on 4 vCPUs (AMD EPYC).", "Together these used 18 vCPU-minutes."]}}